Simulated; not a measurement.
{"step": "CoCp2* → Co(Cp)* + (Cp)*", "abbreviations": {"Cp": "cyclopentadienyl, C5H5"}, "face": "CoSi(100)", "about": "Part of a network of reactions for the thermal atomic layer deposition of CoSi on itself. The slab was cut from the crystal at rev-vdW-DF2's lattice (a = 4.419 Å), and is 7.5 Å thick, with its lowest 50% of atoms held and Co and Si outermost. In rev-vdW-DF2 it had the lowest surface energy, by only 1 to 3%, of 29 endings of 6 low-index faces that aren't polar, each in its smallest cell, at chemical potentials midway between those of the film's equilibria with its two neighbouring solids. In rev-vdW-DF2's tests of this slab with Cl, CO and an adatom, a finer k-mesh than the energies' moved an energy of adsorption by up to 0.008 eV (0.5%), a wider cell (where the site was the same) by 0.005 eV (0.3%), and more held layers by 0.01 eV (0.7%), where the percentages are of those energies' mean size. The clean slab has no moment in rev-vdW-DF2, but r²SCAN+rVV10 has a magnetic state that is 20 meV an atom lower, which isn't used.", "method": "Plane-wave PAW DFT in our DFT code. rev-vdW-DF2 made the structures and vibrations, from starts that learned potentials proposed, and r²SCAN+rVV10, optB88-vdW and RPBE are single points on those structures. optB88-vdW is close kin to rev-vdW-DF2, so their agreement shows little, and RPBE has no dispersion, so it binds large fragments too weakly. A star marks what is adsorbed. Each fragment is alone in its cell on a clean face, where a film that grows is crowded and rough. Energies are electronic, with no zero-point energy unless they say so. The slab is Co64Si64, with its lowest 64 atoms held, in a cell of 1.56 nm² by 27.5 Å, with a dipole correction. Its k-mesh is 2×2 shifted for structures and 2×2 shifted for energies, which are extrapolated from a Gaussian smearing of 0.2 eV. Each energy had a search for lower electronic states. rev-vdW-DF2's also tested for a magnet, and the other methods have spin only where it found one. Wavenumbers are with the slab held still, so by the reduced mass the stretch of a bond to one of its atoms is too low, by up to about half where that atom is much the lighter. Reactants and products are each at their lowest found, and apart, from runs that aren't among those timed here. For a metal complex that any cycle doses, a whole silane, H2, O2, O3 and N2O, that is only among the forms in which it lands from the gas. Free molecules and solids were relaxed in rev-vdW-DF2 too, in cells and meshes of their own, and each method has one cutoff for them and the slab. Atoms count as bonded within 1.22 times the sum of their covalent radii plus 0.1 Å, and hollows of different stacking aren't told apart.", "search": "The learned potential PET-MAD began 32 scans, and refined the lowest, which it also tried at 24 other places. Another learned potential climbed from 32 copies of the lowest tops. DFT tried 3 of the lowest paths, and a lower one may exist. Moves between sites and conformers are taken to be faster than the step. One calculator jumped between all these structures, which is the likely cause of any warning on its trajectory's energy.", "known_errors": ["Against 15 barriers of small molecules on Ru, Rh, Ir and NiAl, derived from measurements (three are those of functionals that match molecular beams, one of them RPBE), the mean absolute error was 0.41 eV (46% of the mean size) in rev-vdW-DF2, 0.50 (55%) in r²SCAN+rVV10, 0.35 (39%) in optB88-vdW and 0.16 (18%) in RPBE. On average rev-vdW-DF2 put the 7 from the gas 0.56 eV (77%) too low, the 5 splittings on the surface 0.29 eV (31%) too low and the 3 recombinations 0.28 eV (22%) too high. In rev-vdW-DF2, 29 differences between them of over 0.2 eV (0.87 on average) were 58% off, and 86% had the right sign. So rev-vdW-DF2 missed our pass mark (0.2 eV and 25%, with differences under 50% off and 85% right in sign). RPBE met it. Trends between faces are barely tested. No measured case had a halogen, a precursor or a large ligand, or was on Mo or a silicide.", "In all 26 whole reactions that were checked against tabulated enthalpies (of metal halides, carbonyls and RuO₄), all four methods put the way from the gaseous precursor to the film too far uphill, by a mean 1.6 to 1.9 eV a molecule (47% to 57% of the mean size). Their spread doesn't show this error, and how it's shared among the steps is unknown.", "A random 162 steps were searched again on PET-MAD alone, about three times as hard and from another seed. In rev-vdW-DF2 its top was over 0.1 eV lower (about 14% of a typical barrier) in 24, and that much higher in 11. Only 10 of the lower ones were converged saddles that lead to the products, and those were at most 0.5 eV lower.", "As a test of the program alone, VASP made r²SCAN+rVV10 single points on the same structures for 1099 steps of smaller fragments without spin. Its barriers differed from our DFT code's by a mean 0.004 eV (0.6% of their mean size), and by at most 0.03."], "outcome": "On the lowest proposed path DFT couldn't converge this step's saddle, so the barrier is only an estimate, which may be too high or too low. The top is no stationary point: DFT relaxed it with its reacting coordinates held where PET-MAD's path was highest, and with springs on any other bond within the adsorbate that was about to part. Its distances from the slab were held too, as a first relaxation slid away from that point or was otherwise unsound. ", "reaction_energy_eV": {"rev-vdW-DF2": -1.9, "r²SCAN+rVV10": -2.03, "optB88-vdW": -1.87, "RPBE": -1.21, "range": "0.82 eV, 47% of their mean size (0.16 eV without RPBE)", "signs": "agree"}, "in_rev-vdW-DF2": {"apart": {"CoCp2*": "C to 1 Co (×2)", "Co(Cp)*": "Co to 3 Co and 2 Si", "(Cp)*": "C to 1 Si; C to 1 Co (×2)"}, "at_the_top": {"bonds_to_the_slab_Å": {"C4–Co(s)": [2.2]}, "own_bonds_Å": {"Co1–C2": 2.11, "Co1–C4": 2.17, "C2–C4": 1.45, "Co1–C6": 2.14, "C4–C6": 1.44, "Co1–C8": 2.11, "C6–C8": 1.42, "Co1–C10": 2.14, "C2–C10": 1.41, "C8–C10": 1.42, "Co1–C12": 2.32, "C12–C14": 1.4, "Co1–C16": 2.13, "C14–C16": 1.44, "Co1–C18": 2.01, "C16–C18": 1.43, "Co1–C20": 2.06, "C12–C20": 1.43, "C18–C20": 1.43}, "bader_charge_e": 0.17, "bader_charges_e": {"Co1": 0.67, "C2": -0.11, "C4": -0.21, "C6": -0.1, "C8": -0.1, "C10": -0.08, "C12": -0.06, "C14": -0.05, "C16": -0.11, "C18": -0.13, "C20": -0.14}, "work_function_eV": {"clean": 4.79, "with_it": 3.66}, "d_band_centre_of_the_bonded_atoms_when_clean_eV": -1.05, "moment_of_the_cell_μB": 1.05, "largest_move_of_a_slab_atom_Å": 0.23, "wavenumbers_cm-1": "89i 36 50 56 86 105 120 124 155 184 197 248 266 298 395 493 532 549 579 652 740 759 786 795 805 807 813 817 827 869 869 884 902 935 974 997 998 1028 1031 1040 1045 1106 1113 1206 1225 1289 1303 1330 1339 1382 1398 1406 1422 2877 2911 3107 3121 3122 3125 3130 3134 3143 3148"}}, "notes": ["CoCp2* is taken as it lands from the gas, with no full bond from its Co to the slab. A form with one may be much lower, and may be the one in which it lands on another face.", "Whatever has over nine atoms other than H is in a wider cell than the rest. Each energy is taken against its own cell's clean slab."], "doubts": ["Some of these results are doubtful; see the notes after them."], "notes_on_the_results": {"doubts": ["CoCp2* has a moment, but r²SCAN+rVV10 would make the whole slab a magnet. So that method ran without spin, and its energy includes rev-vdW-DF2's change with spin, of -0.00 eV.", "The top has a moment, but r²SCAN+rVV10 would make the whole slab a magnet. So that method ran without spin, and its energy includes rev-vdW-DF2's change with spin, of -0.12 eV."]}, "run_times": ["a search for a fragment's poses with the learned potential PET-MAD (149 atoms): 1,443 s on 16 vCPUs (AMD EPYC).", "a search for a step's saddles with the learned potential PET-MAD (149 atoms): 4,596 s on 16 vCPUs (AMD EPYC).", "rev-vdW-DF2 search for a saddle and its ends in our DFT code, with the learned potential PET-MAD choosing the steps, 3 runs (149 atoms): 1,618 to 39,421 s each on 16 vCPUs (AMD EPYC, Intel Xeon).", "rev-vdW-DF2 relaxation of a slab in our DFT code (128 atoms): 64 s on 16 vCPUs (AMD EPYC).", "rev-vdW-DF2 single point on a slab in our DFT code, with a search for lower electronic states, 4 runs (128 to 149 atoms): 39 to 1,338 s each on 16 vCPUs (AMD EPYC, Intel Xeon).", "r²SCAN+rVV10 single point on a slab in our DFT code, with a search for lower electronic states, 2 runs (128 to 149 atoms): 226 to 861 s each on 16 vCPUs (AMD EPYC, Intel Xeon).", "optB88-vdW single point on a slab in our DFT code, with a search for lower electronic states, 2 runs (128 to 149 atoms): 64 to 1,114 s each on 16 vCPUs (AMD EPYC).", "RPBE single point on a slab in our DFT code, with a search for lower electronic states, 2 runs (128 to 149 atoms): 42 to 2,058 s each on 16 vCPUs (AMD EPYC, Intel Xeon).", "searches for saddles and their ends with a learned potential, and not DFT (149 atoms): 49 s on one shared H100.", "rev-vdW-DF2 relaxation of a held top in our DFT code, with the learned potential PET-MAD choosing the steps, 2 runs (149 atoms): 325 to 573 s each on 16 vCPUs (AMD EPYC).", "rev-vdW-DF2 force constants of an adsorbate by finite differences in our DFT code, 4 runs (149 atoms): 2,942 to 4,874 s each on 16 vCPUs (AMD EPYC, Intel Xeon)."]}